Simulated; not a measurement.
{"formula": "Li3Ac2InPb4", "space_group": "P-4m2", "property": "relaxed structure and formation energy", "method": {"name": "r²SCAN", "program": "our DFT code", "known_error": "On alloys and other crystals with few anions or none in our tests, it missed measured formation enthalpies by 0.05 eV per atom and volumes by 1.5% on average."}, "notes": ["A learned potential took the relaxation's first steps, and DFT finished it. No distortion of lower symmetry was looked for, except any that an order of spins or orbitals brings, so the crystal may be unstable against one.", "The hull is built from a list of measured and predicted phases of these elements, in the same method. Most of those were relaxed by a learned potential and then loosely by DFT, which in a few left the potential's cell as it was.", "Without spin–orbit coupling, which lowers free atoms of Tl, Pb, Bi and Po, the cohesive energy is too high.", "The states at the Fermi level are averaged over about 0.1 eV.", "A label such as Li1 counts that element's sites, in the structure's order.", "The formation energy is relative to bcc Li, fcc Ac, tetragonal In and fcc Pb.", "Our list of phases has no other structure of this formula, so none was compared.", "Actinium has no stable isotope, so this crystal is radioactive."], "values": {"formation_energy_eV_per_atom": -0.588, "energy_above_hull_meV_per_atom": 0, "cohesive_energy_eV_per_atom": 3.13, "band_gap_eV": 0.0, "states_at_fermi_level_per_eV_per_atom": 0.13, "unenhanced_sommerfeld_coefficient_mJ_per_K2_per_mol_of_atoms": 0.3, "density_g_per_cm3": 8.76, "volume_Å3_per_atom": 26.9, "magnetic_order": "none", "formation_energy_with_spin_orbit_eV_per_atom": -0.614, "band_gap_with_spin_orbit_eV": 0.0, "states_at_fermi_level_with_spin_orbit_per_eV_per_atom": null, "dimensions_of_bonding": 3, "is_polar": false, "nearest_neighbours_Å": {"Li–Pb": 2.67, "In–Pb": 2.99, "Ac–Pb": 3.61}, "neighbours": {"Li1": "4 Pb at 2.99 Å, 4 In at 3.37 Å and 4 Ac at 3.90 Å", "Li2": "5 Pb (1 at 2.67 and 4 at 2.79 Å) and 4 Ac at 3.64 Å", "Ac": "8 Pb (4 at 3.61 and 4 at 3.70 Å), 6 Li (4 at 3.64 and 2 at 3.90 Å) and 2 In at 3.90 Å", "In": "4 Pb at 2.99 Å, 4 Li at 3.37 Å and 4 Ac at 3.90 Å", "Pb1 and Pb2": "4 Li at 2.79 Å, 4 Pb at 3.37 Å and 4 Ac at 3.70 Å [distorted cuboctahedron]", "Pb3": "3 Li (1 at 2.67 and 2 at 2.99 Å), 2 In at 2.99 Å and 4 Ac at 3.61 Å"}, "lowest_mixture_of_other_formulas": [{"formula": "Li4Ac3Pb4", "space_group": "Immm", "share_of_atoms": 0.477, "formation_energy_eV_per_atom": -0.672, "structure_is_from": "Alexandria"}, {"formula": "AcPb3", "space_group": "Pm-3m", "share_of_atoms": 0.28, "formation_energy_eV_per_atom": -0.516, "structure_is_by_analogy": true}, {"formula": "Li5In6", "space_group": "P-1", "share_of_atoms": 0.183, "formation_energy_eV_per_atom": -0.364, "structure_is_from": "our own calculations"}, {"formula": "Li13Pb5", "space_group": "P-3m1", "share_of_atoms": 0.06, "formation_energy_eV_per_atom": -0.393, "structure_is_by_analogy": true}], "energy_above_that_mixture_meV_per_atom": -33}, "structure": {"cell": {"a": 4.766, "c": 11.843}, "sites": [["Li", "1a", 0, 0, 0], ["Li", "2g", 0, 0.5, 0.3774], ["Ac", "2g", 0, 0.5, 0.7391], ["In", "1b", 0.5, 0.5, 0], ["Pb", "1c", 0.5, 0.5, 0.5], ["Pb", "1d", 0, 0, 0.5], ["Pb", "2g", 0, 0.5, 0.1523]], "relaxed_in": "r²SCAN", "before_relaxation": {"source": "a calculated one from the Alexandria database", "space_group": "P-4m2", "cell": {"a": 4.785, "c": 11.876}, "sites": [["Li", "1a", 0, 0, 0], ["Li", "2g", 0, 0.5, 0.3777], ["Ac", "2g", 0, 0.5, 0.7392], ["In", "1b", 0.5, 0.5, 0], ["Pb", "1c", 0.5, 0.5, 0.5], ["Pb", "1d", 0, 0, 0.5], ["Pb", "2g", 0, 0.5, 0.1535]]}}, "notes_on_the_results": {"notes": ["The values with spin–orbit coupling rest on a further run, with no atom moved. All the others leave it out. In our tests on six compounds, our DFT code and VASP differed by 0.01 eV per atom on average in the coupling's effect on the formation energy. Its states at the Fermi level have no value with spin–orbit coupling, since the further runs, on their own k-points, don't agree well enough with the ground state.", "No moments survive from a start with parallel spins.", "It has no gap, as the valence and conduction bands overlap, by at least 0.21 eV.", "With spin–orbit coupling it has no gap, as the valence and conduction bands overlap by at least 0.19 eV. Without it there is none, as they overlap by at least 0.21 eV. The two overlaps come from different k-points, so a change in them needn't all be the coupling's."]}, "run_times": {"relaxation_and_ground_state": ["The learned potential PET-MAD, first guess at the structure, which DFT may not use (10 atoms): 19 s on 4 vCPUs (AMD EPYC).", "Our DFT code, r²SCAN single point, 4 runs (10 atoms): from 10 s (128 k-points, light settings) to 29 s (128 k-points, spin-polarised, light settings) on 4 vCPUs (AMD EPYC), summing to 79 s.", "Our DFT code, r²SCAN relaxation (10 atoms, 128 k-points, 5 steps): 49 s on 4 vCPUs (AMD EPYC).", "Our DFT code, r²SCAN single point with band energies, 2 runs (10 atoms, 192 k-points): 13 s (bands at 104 k-points) and 30 s (bands at 271 k-points) on 16 vCPUs (AMD EPYC).", "Our DFT code, r²SCAN single point with band energies, 2 runs (10 atoms, 192 k-points): 22 s (bands at 25 k-points) and 29 s (bands at 48 k-points) on 4 vCPUs (AMD EPYC).", "Our DFT code, r²SCAN single point with density of states (10 atoms, 72 k-points, 576-point k-mesh for the density of states): 24 s on 4 vCPUs (AMD EPYC).", "Our DFT code, r²SCAN+SOC single point with density of states (10 atoms, 72 k-points, 576-point k-mesh for the density of states): 86 s on 16 vCPUs (AMD EPYC).", "Our DFT code, r²SCAN+SOC single point with band energies (10 atoms, 72 k-points, bands at 11 k-points): 45 s on 16 vCPUs (AMD EPYC).", "Together these used 61 vCPU-minutes."]}}